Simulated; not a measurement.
{"what": "The least recoil energy that knocks Mo off a surface, as in sputtering and in the ion step of plasma atomic layer etching", "surface": "bare Mo(110), then modified (added H: 3 in the cell, or 3.6 per nm²)", "kick": "It's given to the Mo atom, along the outward normal.", "series": "Other records change the material, its ending, the modifier, its coverage, the kicked atoms or the angle.", "method": "Born–Oppenheimer molecular dynamics in plane-wave PAW DFT, with r²SCAN in VASP, a cutoff of 400 eV and no dipole correction. It has a shifted 2×2 mesh, Gaussian smearing of 0.2 eV, whose free energy it follows, and the PAW files H and Mo.", "search": "The kicked atoms are given one common velocity, and the rest start still, at 0 K. Velocity Verlet moves them on VASP's forces, with no thermostat and a time step that keeps each move under about 0.1 Å. As bonds stretch, the electrons are solved again from spin-polarised starts, and a lower state is taken. A trial near the threshold then goes back to about where that state became the lower. The energy that it still gains is added to the outward motion of the kicked atoms and their ligands. A trial ends once the leading atom has turned back, or has come clear, with whatever it carries, by 2.5 Å more than the covalent radii's sum and at least 4 Å, or by 0.8 Å less once it's over the whole slab and pulled by under 0.2 eV/Å. One that does neither in 1.6 ps or 700 steps, or that nears the slab's next image, counts as not leaving. One that is clear counts as leaving if it has energy to spare. That is its kinetic energy along the normal, less the binding that remains and the numerical drift of the total energy, of which a hot molecule, or one with atoms that weren't kicked, is charged only its rise's share. The binding comes from the slab and the fragment calculated apart, each neutral and as it stands. Kicks are tried until one that takes it off and one that doesn't lie within 6%. That assumes that a stronger kick never does less, which can fail where the atom runs into others or can take them with it. Where that seemed likely, a weaker kick was tried too.", "limits": "This is one site and one direction, and counts only the first flight. What leaves is taken to be neutral, and the electrons stay in their lowest state that was found. Their total spin is free to change, which a real flight may be too quick for, and would then cost more. There are no vibrations, which would spread the threshold, and no spin–orbit coupling, which would lower it for a heavy open-shell atom. It isn't the ion energy at which sputtering begins, since an ion passes on only part of its energy, and that has to be turned outwards.", "check_against_measurements": "Three thresholds in r²SCAN were checked against electron-beam damage. A threshold's largest part is the energy to free an atom, which was checked by 24 elements' cohesive energies, without zero-point or spin–orbit terms. In r²SCAN those are a mean of 0.36 eV (6%) off, and the differences between elements 0.51 eV (25%), of which 94% have the right sign. The three thresholds meet the marks that were set beforehand, but those differences miss theirs, of 20%, so a comparison between elemental solids is rough. Mo's own cohesive energy is 5.70 eV, 16.5% under the measured one (Kittel, 2005). Its bonds to other elements weren't checked.", "slab": "Mo₆₀H₃, over 84 Å². The slab was cut from the bulk crystal, with 5 atomic layers. The lowest 2 are held at the bulk's places. The modified layer is the lowest, in r²SCAN+rVV10 in our DFT code, of those that learned potentials proposed after 7,003 trial structures. A plasma leaves a layer that is less ordered, and often thicker. Its lattice is r²SCAN+rVV10's, from our DFT code. Its free atoms were relaxed in r²SCAN in VASP, to a largest force of 0.03 eV/Å.", "threshold_in_r²SCAN": {"eV": 7.86, "between_eV": [7.778, 8.206], "found": "where the spare energy vanishes, by interpolation", "the_Mo_leaves_just_above_it_as": "Mo", "ratio_to_the_frozen_removal_energy": 1.05}, "the_kicked_atoms": {"about": "In r²SCAN, before the kick. Bonds are judged by distance, up to 1.25 times the covalent radii's sum, but none is counted between a compound's cations, and only one for an H on a non-metal. Bader's charges scatter by about 0.1 e between like atoms.", "kicked_mass_Da": 96.0, "depth_of_the_Mo_under_the_highest_atom_Å": 1.07, "bonds_to_the_rest_Å": {"Mo–Mo": [2.66, 2.66, 2.67, 2.72, 2.73, 2.77, 3.06, 3.1, 3.11, 3.17], "Mo–H": [2.02]}, "in_the_way": "Going straight, a kicked Mo would pass 1.71 Å from H 49. They're 2.02 Å apart at rest, and their covalent radii sum to 1.85.", "Bader_charges_e": {"the_kicked_Mo": 0.08, "mean_of_the_atoms_that_hold_it": {"H": -0.45, "Mo": 0.05}}}, "frozen_removal_energy": {"about": "The energy to take the kicked atoms far away with every atom frozen, theirs and the slab's, as single points on the r²SCAN structure. The slab and the free atoms are each neutral, and each the lowest that a few starting spins led to. The other methods start from r²SCAN's electronic states, and only rVV10 has long-range dispersion. Nothing relaxes, so it's more than a desorption energy.", "eV": {"r²SCAN": 7.5, "r²SCAN+rVV10": 7.89, "PBEsol": 9.14, "RPBE": 7.22}, "the_methods": "agree that it costs energy", "spread_eV": 1.92, "spread_%_of_r²SCAN's": 25.6, "moments_in_r²SCAN_μB": {"free Mo": 6, "the slab that is left": 0.24}}, "trials_in_r²SCAN": [{"kick_eV": 7.778, "outcome": "Mo comes clear, but would fall back", "after_fs": 320, "steps_calculated": 146, "highest_rise_Å": 4.65, "kinetic_energy_along_the_normal_eV": 0.08, "binding_that_remains_eV": 0.15, "spare_eV": -0.08, "gained_by_changes_of_spin_state_eV": 0.01, "drift_of_the_total_energy_%_of_the_kick": 0.2}, {"kick_eV": 8.206, "outcome": "Mo leaves", "after_fs": 227, "steps_calculated": 104, "highest_rise_Å": 4.62, "kinetic_energy_along_the_normal_eV": 0.52, "binding_that_remains_eV": 0.15, "spare_eV": 0.34, "gained_by_changes_of_spin_state_eV": 0.01, "drift_of_the_total_energy_%_of_the_kick": 0.3}, {"kick_eV": 10.79, "outcome": "Mo leaves", "after_fs": 146, "steps_calculated": 74, "highest_rise_Å": 4.79, "kinetic_energy_along_the_normal_eV": 3.15, "binding_that_remains_eV": 0.14, "spare_eV": 2.99, "gained_by_changes_of_spin_state_eV": 0.01, "drift_of_the_total_energy_%_of_the_kick": 0.2}], "the_slowest_flight_that_left": {"about": "In r²SCAN, after the kick of 8.206 eV. The rise, the kinetic energy and the pull are along the normal, for the centre of mass of the kicked atoms with any ligands that hung on them, less any that have broken away. Their moment is that within the PAW spheres, which hold only part of it.", "columns": ["fs", "rise_Å", "kinetic_energy_eV", "the_cell's_potential_energy_eV", "pull_back_eV_per_Å", "moment_μB"], "rows": [[13.99, 0.55, 7.19, 0.95, 2.77, 0.0], [27.19, 1.03, 5.97, 2.17, 2.38, 2.17], [42.59, 1.54, 4.73, 3.34, 2.52, 3.11], [60.19, 2.04, 3.54, 4.5, 2.24, 3.8], [79.99, 2.53, 2.51, 5.57, 1.97, 4.13], [104.19, 3.02, 1.66, 6.45, 1.49, 4.32], [134.99, 3.52, 1.06, 7.01, 0.94, 4.45], [172.39, 4.01, 0.72, 7.2, 0.48, 4.52], [216.39, 4.5, 0.55, 7.38, 0.24, 4.55]], "hardest_pull_eV_per_Å": 2.84, "at_a_rise_of_Å": 0.72, "as_Mo_comes_clear": {"angle_from_the_normal_deg": 9, "kinetic_energy_of_its_sideways_motion_eV": 0.01, "kinetic_energy_of_the_slab_eV": 0.27, "largest_move_of_an_atom_of_the_slab_Å": 0.27}}, "least_energy_of_a_particle_that_could_give_the_kick": {"about": "By the kinematics of one elastic head-on collision, from the r²SCAN threshold. They hold only for one direct hit from behind the atom, as by an electron that has crossed a thin foil, and aren't thresholds for a plasma's ions.", "an_ion_eV": {"He": 51.1, "Ne": 13.7, "Ar": 9.47, "Kr": 7.89, "Xe": 8.05}, "an_electron_keV": 271.0}, "tests_of_the_method": {"The frozen removal energy in r²SCAN on a shifted 4×4 mesh": {"eV": 7.5, "difference_eV": 0.0, "difference_%": 0.0}}, "structure": {"about": "In Å, with atoms counted from 0.", "cell": [[10.428, 0.0, 0.0], [-3.792, 8.044, 0.0], [0.0, 0.0, 23.9]], "symbols": ["Mo", "Mo", "Mo", "Mo", "Mo", "Mo", "Mo", "Mo", "Mo", "Mo", "Mo", "Mo", "Mo", "Mo", "Mo", "Mo", "Mo", "Mo", "Mo", "Mo", "Mo", "Mo", "Mo", "Mo", "Mo", "Mo", "Mo", "Mo", "Mo", "Mo", "Mo", "Mo", "Mo", "Mo", "Mo", "Mo", "H", "Mo", "Mo", "Mo", "Mo", "Mo", "Mo", "Mo", "Mo", "Mo", "Mo", "Mo", "Mo", "H", "Mo", "Mo", "Mo", "Mo", "Mo", "Mo", "Mo", "Mo", "Mo", "Mo", "Mo", "Mo", "H"], "positions": [[-0.474, 4.692, 2.0], [0.0, 7.373, 2.0], [1.422, 0.67, 2.0], [1.896, 3.352, 2.0], [2.37, 6.033, 2.0], [4.266, 2.011, 2.0], [4.74, 4.692, 2.0], [5.214, 7.373, 2.0], [6.636, 0.67, 2.0], [7.11, 3.352, 2.0], [-2.844, 6.033, 2.0], [-0.948, 2.011, 2.0], [0.948, 5.362, 4.223], [5.214, 0.0, 4.223], [2.844, 1.341, 4.223], [3.318, 4.022, 4.223], [3.792, 6.703, 4.223], [5.688, 2.681, 4.223], [6.162, 5.362, 4.223], [0.0, 0.0, 4.223], [8.058, 1.341, 4.223], [-1.896, 4.022, 4.223], [-1.422, 6.703, 4.223], [0.474, 2.681, 4.223], [2.369, 6.034, 6.445], [6.638, 0.67, 6.449], [4.266, 2.01, 6.444], [4.739, 4.692, 6.449], [3.794, 6.701, 8.696], [8.064, 1.333, 8.671], [5.684, 2.678, 8.695], [6.163, 5.363, 8.689], [5.201, 7.398, 10.822], [-0.95, 1.983, 10.827], [7.116, 3.326, 10.786], [-2.819, 6.018, 10.828], [-4.533, 5.925, 11.901], [7.109, 3.352, 6.445], [11.378, -2.011, 6.449], [9.005, -0.671, 6.444], [9.479, 2.011, 6.449], [8.534, 4.02, 8.696], [12.804, -1.348, 8.671], [10.424, -0.003, 8.695], [10.903, 2.682, 8.689], [9.941, 4.717, 10.822], [3.789, -0.698, 10.827], [11.856, 0.645, 10.786], [1.921, 3.337, 10.828], [0.206, 3.244, 11.901], [8.057, 8.715, 6.445], [12.326, 3.352, 6.449], [9.953, 4.692, 6.444], [10.427, 7.373, 6.449], [9.482, 9.382, 8.696], [13.752, 4.015, 8.671], [11.372, 5.359, 8.695], [11.851, 8.045, 8.689], [10.889, 10.08, 10.822], [4.737, 4.664, 10.827], [12.804, 6.008, 10.786], [2.868, 8.7, 10.828], [1.154, 8.607, 11.901]], "held_atoms": [0, 1, 2, 3, 4, 5, 6, 7, 8, 9, 10, 11, 12, 13, 14, 15, 16, 17, 18, 19, 20, 21, 22, 23], "kicked_atoms": [33], "direction_of_the_kick": [0, 0, 1], "moves_of_over_0.2_Å_by_the_end_of_the_trial_at_8.206_eV": {"Mo 33": [-0.19, -0.04, 4.62], "H 49": [0.22, 0.14, -0.06]}}, "run_times": ["r²SCAN relaxation in VASP (63 atoms): 583 s on 32 vCPUs (Intel Xeon).", "single point in VASP (r²SCAN), 7 runs (62 to 63 atoms): 323 to 750 s each on 32 vCPUs (AMD EPYC, Intel Xeon).", "single points of a free atom or molecule in VASP, in several spin states (r²SCAN) (1 atoms): 260 s on 16 vCPUs (AMD EPYC).", "a leg of a r²SCAN trajectory in VASP, 9 runs (63 atoms): 1,570 to 5,811 s each on 32 vCPUs (AMD EPYC, Intel Xeon).", "single points in VASP (r²SCAN, r²SCAN+rVV10, PBEsol, RPBE), 2 runs (62 to 63 atoms): 219 to 256 s each on 32 vCPUs (AMD EPYC).", "single points of a free atom or molecule in VASP, in several spin states (r²SCAN, r²SCAN+rVV10, PBEsol, RPBE) (1 atoms): 277 s on 16 vCPUs (AMD EPYC).", "r²SCAN single point in VASP, with Bader's charges by critic2 (63 atoms): 117 s on 32 vCPUs (AMD EPYC)."]}